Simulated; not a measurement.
{"formula": "CrPd9Bi2", "space_group": "P4/mmm", "property": "electric field gradients and quadrupole couplings", "method": {"name": "r²SCAN", "program": "dft", "known_error": "In our tests on 74 crystals, none a known magnet or with a U, 83 quadrupole couplings lay typically 10% from the measured ones, but small ones can be far off, and in four salts with nearly degenerate d orbitals Fe's Mössbauer splittings were mostly 1.6 to 3 times too large."}, "notes": ["Spin–orbit coupling is left out, which can move the gradients at and beside Bi. In our tests it moved some heavy elements' by next to nothing, and Bi's in Bi₂Se₃ by over half.", "The gradients are those of the magnetic state, whose order, uneven filling of the orbitals or slight distortion can give a site a gradient or an asymmetry that the structure's symmetry forbids.", "The remaining notes are on the crystal's structure and ground state.", "r²SCAN puts the magnetic metals Cr, Fe and Co too low in energy beside many of their compounds, so one that has been made can seem unstable, most of all where that element is among its competing phases.", "r²SCAN can give a metal moments that are too large, or that the real one lacks, and can choose the wrong order."], "caution": "Some of these results are doubtful; see the notes after them.", "values": {"sites": null}, "structure": {"cell": {"a": 4.032, "c": 12.119}, "sites": [["Cr", "1a", 0, 0, 0], ["Pd", "1c", 0.5, 0.5, 0], ["Pd", "2e", 0, 0.5, 0.5], ["Pd", "2h", 0.5, 0.5, 0.3324], ["Pd", "4i", 0, 0.5, 0.1558], ["Bi", "2g", 0, 0, 0.3225]], "relaxed_in": "r²SCAN", "starting_structure": "a calculated one from the Alexandria database"}, "ground_state": {"method": "r²SCAN", "program": "dft", "energy_above_hull_meV_per_atom": 10, "magnetic_order": "antiferromagnetic"}, "notes_on_the_results": {"notes": ["The gradients are for atoms at rest. Vzz is the tensor's principal value of largest size, in 10²¹ V/m², and η its asymmetry. C_Q is the size of eQVzz/h, for ²⁰⁹Bi, which has spin 9/2 and Q = −422 mb (arXiv:2503.19488). A site's number counts its element's sites in the structure's order. None is given as a value, since a gradient at Bi didn't settle.", "The gradient at Bi didn't settle, since its Vzz of about +0.32 changes by 0.15 on a coarser mesh of k-points.", "Vzz at other sites: Cr −1.55, Pd1 −3.47, Pd2 −8.43, Pd3 −9.39, Pd4 −6.20.", "At another element's site that isn't called unsure, a coarser mesh of k-points may change the gradient by up to a quarter, or by 0.04 × 10²¹ V/m² where it is small."]}, "run_times": {"this_property": ["r²SCAN single point with electric field gradients, 2 runs (24 atoms, spin-polarised, 800 eV cutoff): 49 s (216 k-points) and 3.6 min (486 k-points) on 16 vCPUs (AMD EPYC)."]}}